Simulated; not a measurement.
{"formula": "Ca2Rh5InAs2", "space_group": "P4/mbm", "property": "optical response and colour of a metal", "method": {"name": "r²SCAN", "program": "dft", "known_error": "In our tests on 21 metals, its reflectance near 633 nm missed the measured one by 4 percentage points in the median, but by 19 to 28 in copper, TiN and AuAl₂, and in an earlier test by 38 in VN."}, "notes": ["The spectrum is that of independent particles, without local fields or spin–orbit coupling. The free electrons' damping isn't calculated, but taken as 0.1 eV. The transitions between bands are smeared by 0.1 eV, and their lifetimes, which would smooth peaks and dips, are left out.", "A reflectance is a flat surface's at normal incidence, and the colour is that of its mirror reflection in daylight. They and ε are means over polarisations. The film is free-standing and has that mean ε, and the sunlight is AM1.5G. The sphere is far smaller than the wavelength, and a value for a range is a mean over photon energy.", "The lowest plasmon is taken as the first energy at which ε₁ rises through zero with an ε₂ under 2, or under 5 if that zero is sharp. The strongest peak of energy loss can lie far higher. Over 8 eV ε₁ often grazes zero, so the plasmon can be many eV wide, and another zero could have counted. Its energy hasn't been tested against measurement."], "values": {"unscreened_plasma_energy_of_free_electrons_eV": 3.34, "least_unscreened_plasma_energy_over_polarisations_eV": 1.89, "polarisation_of_plasmon_and_onset": "along c", "lowest_plasmon_eV": 12.34, "interband_onset_eV": null, "reflectance_percent": {"450 nm": 46, "550 nm": 54, "633 nm": 55, "650 nm": 55}, "permittivity_at_633_nm": {"ε1": -0.49, "ε2": 19}, "interband_ε2": {"0.5 eV": 43, "0.75 eV": 34, "1 eV": 29, "1.25 eV": 24, "1.5 eV": 24, "2 eV": 19, "3 eV": 9.4, "5 eV": 6.5}, "plasmonic_quality_−ε1/ε2_at_633_nm": 0.03, "colour_CIELAB": {"L*": 78, "a*": -2, "b*": 8, "C*": 8}, "sunlight_absorbed_by_an_opaque_piece_percent": 45, "daylight_through_a_10_nm_film_percent": 27, "width_of_hyperbolic_range_eV": 0.0, "absorption_of_a_small_sphere_in_water_um2_per_um3": {"400 to 700 nm": 19, "700 to 1350 nm": 4.9}, "mean_interband_ε2_from_800_to_2500_nm": 29}, "structure": {"cell": {"a": 9.85, "c": 3.543}, "sites": [["Ca", "4g", 0.1732, 0.6732, 0], ["Rh", "2c", 0, 0.5, 0.5], ["Rh", "8j", 0.0691, 0.2139, 0.5], ["In", "2a", 0, 0, 0], ["As", "4g", 0.3744, 0.8744, 0]], "relaxed_in": "r²SCAN", "starting_structure": "a calculated one from the Alexandria database"}, "ground_state": {"method": "r²SCAN", "program": "dft", "energy_above_hull_meV_per_atom": 22, "magnetic_order": "none"}, "notes_on_the_results": {"notes": ["The free electrons' plasma energy is 3.34 eV (1.9 across c and 5.1 along c). The plasmon is given for light polarised along c, where the crystal conducts best. That polarisation's ε₁ first rises through zero at 2.91 eV, but with an ε₂ of 8.5 that is too damped to count as a plasmon. The lowest zero that is sharp, or has little loss, is the plasmon at 12.34 eV.", "Up to 8 eV, the mean ε₂ of the transitions between bands has a local peak of 8.1 at 5.6 eV. For light polarised along c, the ε₂ of the transitions between bands is already over 1 at 0.3 eV, the lowest energy that is looked at, so no onset is given. A clear window, in which it stays under 1 just above the plasmon, is looked for only where the plasmon lies under 5 eV.", "At 633 nm, by axis, ε is 4.1 + 20i across c and −9.6 + 18i along c. Depending on the polarisation, it reflects 51% across c and 64% along c, a contrast of 13 points.", "The absorption of a small sphere of it in water has no strong, clear peak between 0.5 and 5 eV, but rises to 55 μm² per μm³ by 5 eV. The sphere's plasmon needs ε₁ near −3.5 and a small ε₂.", "From 0.3 eV, the lowest energy that is looked at, to 2.40 eV, ε₁ is negative for one polarisation and positive for another, and that is the widest of several such stretches. But to count as hyperbolic it has to be larger in size than ε₂ in both, and no such range is 0.05 eV wide. Within that stretch it comes nearest at 1.32 eV, where ε is 12 + 21i across c and −17 + 27i along c."]}, "run_times": {"this_property": ["r²SCAN single point with independent-particle optics (20 atoms, 192 k-points, 96-point k-mesh for the optics, 324 bands, k·p interpolation between the k-points): 8.2 min on 4 vCPUs (Intel Xeon)."]}}